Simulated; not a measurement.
{"title": "On amorphous SiO₂ with 4.1 F per nm², GeCl₄ hands one Cl to one Si atom, and leaves with one of the surface's halogen atoms", "sort": "barrier of a ligand exchange", "process": "A model of a step in thermal atomic layer etching. Materials and reagents are varied systematically, so this pair needn't be a known or workable etch.", "equation": "F* + GeCl₄ → Cl* + GeFCl₃", "notation": "A star marks what is bound to the surface. Each gas is the one written molecule, though some would condense or form dimers, as those of Al and Ga do strongly.", "surface": "amorphous SiO₂ with 4.1 F per nm². The reacting atom is one of the top Si atoms, chosen for its bonds to F. It starts with 3 O and 1 F as neighbours, of which 1 F is terminal. Only paths that hand the ligand to that atom were searched.", "series": [{"series": "On fluorides and fluorinated surfaces, GeCl₄ hands one Cl to a metal atom, and leaves with one of the surface's halogen atoms", "what_changes": "the surface", "here": "amorphous SiO₂ with 4.1 F per nm²"}, {"series": "On amorphous SiO₂ with 4.1 F per nm², a reagent hands one Cl to one Si atom, and leaves with one of the surface's halogen atoms", "what_changes": "the reagent", "here": "GeCl₄"}, {"series": "On amorphous SiO₂ with 4.1 F per nm², MCl₄ hands one Cl to one Si atom, and leaves with one of the surface's halogen atoms", "what_changes": "the central atom M", "here": "Ge"}], "method": {"slab": "The slab was cut from a glass that the learned potential PET-MAD-S 1.6 quenched from the melt, and that r²SCAN+rVV10 relaxed to zero stress. Its lower part is held, and the cut bonds there are capped with H or OH. That potential chose which silanols to condense, and annealed the top, and r²SCAN+rVV10 then chose among several forms. F took the place of every silanol's OH, and one Si bears two. A search with that potential then led to a lower form of its top, which DFT confirmed and relaxed. For this record DFT relaxed all but the 43 held atoms of the slab's 95 (Si₂₉H₆O₅₄F₆), in a periodic cell of 12.05 by 12.04 Å at 91° (1.45 nm²) that is 27.5 Å high.", "dft": "Plane-wave PAW DFT, with a cutoff of 570 eV (around which the plane waves fade out), the Γ point alone, Gaussian smearing of 0.02 eV and a dipole correction. Each gas is one molecule in a box, at the same cutoff. Structures were converged on r²SCAN+rVV10's own forces, to 0.03 eV/Å unless a doubt says otherwise, by our optimiser, in which a learned potential only chooses the next point. Each energy is then a single point with a search for lower electronic states, magnetic ones included. The values in HSE06-D3(BJ), rev-vdW-DF2, RPBE and ωB97M-V are such single points on r²SCAN+rVV10's structures, and not those methods' own minima or saddles. RPBE has no dispersion term, so can put a state that dispersion binds, as it does a large adsorbed molecule, far too high.", "search": "Paths were searched with the potential PET-MAD (PET-MAD-S 1.6, learned from r²SCAN without spin), with D3(BJ) added. From 4 choices of reacting atoms it relaxed 224 poses with the bonds half made, tried to climb from 32 of them to saddles, and drove the bonds from 20 other starts, and found 49 paths, repeats included. 3 of the lowest paths were then tried in DFT. The record gives one that runs downhill from the gas if there is one, and otherwise the lowest, preferring those without side reactions. Each saddle has a negative curvature in DFT, and was followed down on both sides. A lower path, or another reaction altogether, may exist. Any barrier between the gas and the path's start wasn't searched for in DFT. Where a path's products lie above its saddle, it was ranked mostly by their energy in the potential. The potential also searched for deeper bound states, from about 30 starts in which the ligand had already passed. By the potential, none was deep enough for its rise to the products to exceed the path's largest.", "clusters": "A value “on a cluster” is the slab's in ωB97M-V, plus the named method's less ωB97M-V's on H3Cl4FGeO3Si, which is cut from each structure around the reacting atoms, with H on its 3 cut bonds. A gas is its own cluster. Those runs are the DFT code's, all-electron and scalar-relativistic, with the functionals in x2c-TZVPPall with added diffuse functions, and with no counterpoise correction. CCSD(T) is on restricted Hartree–Fock orbitals, with a frozen core and frozen natural orbitals, in x2c-TZVPPall, and MP2 adds the step to x2c-QZVPPall with diffuse functions, without extrapolating. Whatever the cluster leaves out, such as most of a molecule's binding by dispersion, stays the hybrid's. As a test of the cut, the change from r²SCAN+rVV10 to ωB97M-V in the barrier differs by 0.00 eV between cluster and slab, or 0% of that value.", "zero_point_terms": "They are harmonic, from the vibrations of 10 atoms at and around the reacting bonds, with all the others held.", "warnings": "The optimiser's points go through the program's interface for dynamics, which can warn of a trajectory's energy whenever the search jumps to an unrelated structure. A real change of electronic state at a given structure shows against its single point, and is then listed as a doubt."}, "known_errors": ["This sort missed our check against the temperatures at which chlorosilanes begin to exchange Cl for F on fluoride powders, which tests only an order. Over 14 cases, the path's highest point over the free reagent in r²SCAN+rVV10 put 16 of 22 like pairs (73%) in the measured order, where the mark was 75% and chance gives 50%. No other reagent or sort of surface was tested. Si(CH₃)₄, which doesn't react, lay above SiCl₄ on 5 of the 5 fluorides that have both values, where the mark was 5 of 6. No single step's measured barrier was found.", "A search with twice the effort and another seed led DFT to a highest saddle or a product over 0.1 eV lower in 8 of 28 repeated cases (by up to 1.19 eV), and to another sort of outcome in 3. On bare oxides alone, it found a lower one in 4 of 7. A finer k-mesh changed 14 cases' energies by 0.003 eV on average (0.4% of their mean size), and by at most 0.01.", "Molecules and crystals passed our check of the changes between like cases, against measured or tabulated enthalpies, which include the vibrations that these energies lack. r²SCAN+rVV10's mean errors, with their shares of the enthalpies' mean size, were 0.17 eV (5%) for 19 sublimations of halides, 0.10 eV (9%) for 13 gaseous dimers and adducts, 0.31 eV (33%) for 9 gas reactions that each exchange two to four F for Cl (half of it from InF₃ alone) and 0.33 eV (35%) for 4 reactions that form gaseous acetylacetonates. In the first two groups its values mostly lie above the enthalpies. On r²SCAN+rVV10's structures the four shares were 4, 8, 50 and 52% in HSE06-D3(BJ); 11, 10, 39 and 46% in rev-vdW-DF2; 43, 42, 41 and 53% in RPBE; 4, 5, 35 and 24% in ωB97M-V.", "Energies are electronic ones, extrapolated to no smearing, with no zero-point, thermal or entropy terms and no spin–orbit coupling. They hold for this slab and coverage, and the slab's size wasn't varied for this case."], "reacting_bonds": {"site_and_mechanism": "Ge goes to a terminal F of the same Si atom", "bonds_to_form": ["Cl98–Si75", "Ge96–F90"], "bonds_to_break": ["Ge96–Cl98"], "bonds_free_to_break_or_stay": ["F90–Si75"]}, "outcome": "One saddle was found on the path.", "values": [{"quantity": "barrier", "definition": "The energy of the saddle less that of the adsorbed complex. The path itself starts 0.14 eV above the latter, and no barrier between those two was calculated.", "eV": {"r²SCAN+rVV10": 2.04, "CCSD(T) on a cluster": 2.35, "HSE06-D3(BJ)": 2.18, "rev-vdW-DF2": 1.99, "RPBE": 2.04, "ωB97M-V": 2.14}, "agreement": "The slab's 4 methods with dispersion span 0.19 eV, or 9% of r²SCAN+rVV10's value.", "zero_point_term_to_add_eV": {"r²SCAN+rVV10": -0.02}}, {"quantity": "saddle's energy from the gas", "definition": "The energy of the saddle less that of the reactants apart. It's negative where the saddle lies below the gas's level.", "eV": {"r²SCAN+rVV10": 1.49, "CCSD(T) on a cluster": 1.78, "HSE06-D3(BJ)": 1.51, "rev-vdW-DF2": 1.53, "RPBE": 2.45, "ωB97M-V": 1.55}, "agreement": "The slab's 4 methods with dispersion agree on the sign, and span 0.06 eV, or 4% of r²SCAN+rVV10's value. RPBE, without dispersion, has the same sign as r²SCAN+rVV10.", "zero_point_term_to_add_eV": {"r²SCAN+rVV10": 0.0}}, {"quantity": "reverse barrier", "definition": "The energy of the saddle less that of the path's end.", "eV": {"r²SCAN+rVV10": 1.01, "CCSD(T) on a cluster": 1.25, "HSE06-D3(BJ)": 1.02, "rev-vdW-DF2": 0.82, "RPBE": 0.48, "ωB97M-V": 1.11}, "agreement": "The slab's 4 methods with dispersion span 0.29 eV, or 29% of r²SCAN+rVV10's value.", "zero_point_term_to_add_eV": {"r²SCAN+rVV10": -0.02}}, {"quantity": "largest rise", "definition": "Each method's own largest rise from one state to a later one, between the reactants and the products, among the states that it calculated. In r²SCAN+rVV10 it's from the adsorbed complex to the saddle.", "eV": {"r²SCAN+rVV10": 2.04, "CCSD(T) on a cluster": 2.35, "HSE06-D3(BJ)": 2.18, "rev-vdW-DF2": 1.99, "RPBE": 2.45, "ωB97M-V": 2.14}, "agreement": "The slab's 4 methods with dispersion span 0.19 eV, or 9% of r²SCAN+rVV10's value.", "zero_point_term_to_add_eV": {"r²SCAN+rVV10": -0.02}}, {"quantity": "adsorption energy", "definition": "The energy of the adsorbed complex less that of the reactants apart. It's negative where the gas binds, before it reacts. Only places near the reacting sites were searched.", "eV": {"r²SCAN+rVV10": -0.55, "CCSD(T) on a cluster": -0.57, "HSE06-D3(BJ)": -0.67, "rev-vdW-DF2": -0.46, "RPBE": 0.41, "ωB97M-V": -0.59}, "agreement": "The slab's 4 methods with dispersion agree on the sign, and span 0.21 eV, or 38% of r²SCAN+rVV10's value. RPBE, without dispersion, has the opposite sign to r²SCAN+rVV10.", "zero_point_term_to_add_eV": {"r²SCAN+rVV10": 0.02}}, {"quantity": "reaction energy", "definition": "The energy of the products apart less that of the reactants apart. It's negative where the step releases energy. The surface after was relaxed from this path's end, and may not be in its lowest form.", "eV": {"r²SCAN+rVV10": 0.65, "CCSD(T) on a cluster": 0.69, "HSE06-D3(BJ)": 0.64, "rev-vdW-DF2": 0.64, "RPBE": 0.61, "ωB97M-V": 0.64}, "agreement": "The slab's 4 methods with dispersion agree on the sign, and span 0.01 eV, or 2% of r²SCAN+rVV10's value. RPBE, without dispersion, has the same sign as r²SCAN+rVV10.", "zero_point_term_to_add_eV": {"r²SCAN+rVV10": -0.01}}, {"quantity": "reaction energy before anything leaves", "definition": "The energy of the path's end less that of the reactants apart.", "eV": {"r²SCAN+rVV10": 0.49, "CCSD(T) on a cluster": 0.53, "HSE06-D3(BJ)": 0.49, "rev-vdW-DF2": 0.7, "RPBE": 1.97, "ωB97M-V": 0.44}, "agreement": "The slab's 4 methods with dispersion agree on the sign, and span 0.26 eV, or 53% of r²SCAN+rVV10's value. RPBE, without dispersion, has the same sign as r²SCAN+rVV10.", "zero_point_term_to_add_eV": {"r²SCAN+rVV10": 0.01}}, {"quantity": "desorption energy of what leaves", "definition": "The energy of the products apart less that of the path's end. It includes the surface's relaxation afterwards, and no barrier to it was searched for.", "eV": {"r²SCAN+rVV10": 0.16, "CCSD(T) on a cluster": 0.16, "HSE06-D3(BJ)": 0.16, "rev-vdW-DF2": -0.06, "RPBE": -1.36, "ωB97M-V": 0.2}, "agreement": "The slab's 4 methods with dispersion disagree on the sign, and span 0.26 eV, or 162% of r²SCAN+rVV10's value. RPBE, without dispersion, has the opposite sign to r²SCAN+rVV10.", "zero_point_term_to_add_eV": {"r²SCAN+rVV10": -0.03}}], "rate_constants": {"about": "log₁₀ of rates in s⁻¹ over one saddle at one site, by harmonic transition-state theory. Each takes its method's energies, and r²SCAN+rVV10's quantum vibrations of the atoms that the zero-point terms cover, with those under 50 cm⁻¹ raised to that. The spread is that of the methods with dispersion. It isn't the whole error, since tunnelling, other paths, anharmonic motion and the other atoms' entropy are left out. None is given where a barrier is too low for the theory, or from a molecule that the method binds by under 3kT. They haven't been checked against measurements, and aren't rates of growth or etching.", "tables": [{"of": "From the gas over the saddle. It's for a free site and an ideal gas at 1 Torr, and holds while adsorbed molecules mostly desorb again. None is given where they would mostly fill the site.", "rates": [{"celsius": 150, "log10_per_second": {"r²SCAN+rVV10": -17.7, "CCSD(T) on a cluster": -21.2, "HSE06-D3(BJ)": -17.9, "rev-vdW-DF2": -18.1, "RPBE": -29.1, "ωB97M-V": -18.4}, "spread_in_decades": 3.5}, {"celsius": 250, "log10_per_second": {"r²SCAN+rVV10": -14.2, "CCSD(T) on a cluster": -17.0, "HSE06-D3(BJ)": -14.3, "rev-vdW-DF2": -14.5, "RPBE": -23.4, "ωB97M-V": -14.7}, "spread_in_decades": 2.8}, {"celsius": 350, "log10_per_second": {"r²SCAN+rVV10": -11.7, "CCSD(T) on a cluster": -14.1, "HSE06-D3(BJ)": -11.8, "rev-vdW-DF2": -12.0, "RPBE": -19.5, "ωB97M-V": -12.2}, "spread_in_decades": 2.4}]}, {"of": "From the adsorbed complex over the saddle. The molecule can desorb instead, so this doesn't rank gases by how readily they react.", "rates": [{"celsius": 150, "log10_per_second": {"r²SCAN+rVV10": -12.3, "CCSD(T) on a cluster": -16.0, "HSE06-D3(BJ)": -13.9, "rev-vdW-DF2": -11.6, "RPBE": null, "ωB97M-V": -13.4}, "spread_in_decades": 4.4}, {"celsius": 250, "log10_per_second": {"r²SCAN+rVV10": -7.7, "CCSD(T) on a cluster": -10.6, "HSE06-D3(BJ)": -9.0, "rev-vdW-DF2": -7.1, "RPBE": null, "ωB97M-V": -8.6}, "spread_in_decades": 3.5}, {"celsius": 350, "log10_per_second": {"r²SCAN+rVV10": -4.5, "CCSD(T) on a cluster": -7.0, "HSE06-D3(BJ)": -5.6, "rev-vdW-DF2": -4.1, "RPBE": null, "ωB97M-V": -5.3}, "spread_in_decades": 2.9}]}, {"of": "Backwards from the path's end over the saddle. The molecule can desorb instead, so this doesn't rank gases by how readily they react.", "rates": [{"celsius": 150, "log10_per_second": {"r²SCAN+rVV10": 0.5, "CCSD(T) on a cluster": -2.5, "HSE06-D3(BJ)": 0.3, "rev-vdW-DF2": null, "RPBE": null, "ωB97M-V": -0.7}}, {"celsius": 250, "log10_per_second": {"r²SCAN+rVV10": null, "CCSD(T) on a cluster": null, "HSE06-D3(BJ)": null, "rev-vdW-DF2": null, "RPBE": null, "ωB97M-V": 1.8}}, {"celsius": 350, "log10_per_second": {"r²SCAN+rVV10": null, "CCSD(T) on a cluster": null, "HSE06-D3(BJ)": null, "rev-vdW-DF2": null, "RPBE": null, "ωB97M-V": 3.5}}]}]}, "states": {"about": "All of these are r²SCAN+rVV10's, unless a key names another method. An atom's number is its place in the cell, and a bonded neighbour is any atom within about 1.3 times the sum of the covalent radii, which at a saddle can be a mere contact. Energies count from the surface before the step, with any arriving gas far away. An imaginary wavenumber is from DFT's curvature along a direction that the optimiser's model gave, so its size is a lower limit. A slab's gap and edges are those of the whole thin slab at its k-points, surface states and underside included, so they aren't the material's own. Where a molecule has no bound empty level, its LUMO is a state of its box. The dipole is the whole cell's, and is positive where its positive end is on top.", "in_order": [{"state": "the surface before the step", "is": "a minimum", "lengths_Å": {"F90–Si75": 1.56}, "bonded_neighbours_Å": {"Si75": "F90 1.56, O89 1.61, O80 1.61, O73 1.61", "F90": "Si75 1.56"}, "bader_charges_e": {"Si75": 3.37, "F90": -0.85}, "gap_eV": {"r²SCAN+rVV10": 6.57, "HSE06-D3(BJ)": 7.71}, "band_edges_from_the_vacuum_eV": {"r²SCAN+rVV10": {"highest_filled": -9.01, "lowest_empty": -2.44}, "HSE06-D3(BJ)": {"highest_filled": -9.99, "lowest_empty": -2.28}}, "dipole_e_Å": -1.03}, {"state": "the arriving gas", "is": "a molecule of GeCl₄", "lengths_Å": {"Ge96–Cl98": 2.11}, "bonded_neighbours_Å": {"Ge96": "Cl100 2.11, Cl98 2.11, Cl99 2.11, Cl97 2.11", "Cl98": "Ge96 2.11"}, "bader_charges_e": {"Ge96": 1.98, "Cl98": -0.49}, "homo_lumo_gap_eV": {"r²SCAN+rVV10": 5.29, "HSE06-D3(BJ)": 6.33}}, {"state": "the adsorbed complex", "is": "a minimum off the path, the lowest that was found with the gas whole, which may lie at another site", "energy_eV": -0.55, "lengths_Å": {"Ge96–Cl98": 2.11, "Cl100–Si69": 3.6, "Cl98–F93": 3.1}, "bonded_neighbours_Å": {"Si69": "O77 1.61, O61 1.62, O76 1.62, O58 1.63", "F93": "Si72 1.57", "Ge96": "Cl97 2.11, Cl98 2.11, Cl100 2.12, Cl99 2.12", "Cl98": "Ge96 2.11", "Cl100": "Ge96 2.12"}, "bader_charges_e": {"Si69": 3.37, "F93": -0.86, "Ge96": 1.98, "Cl98": -0.48, "Cl100": -0.5, "sum over the atoms from the gas": 0.03}, "gap_eV": {"r²SCAN+rVV10": 5.19, "HSE06-D3(BJ)": 6.26}, "dipole_e_Å": -0.93}, {"state": "the path's start", "is": "a minimum", "energy_eV": -0.41, "lengths_Å": {"Cl98–Si75": 3.93, "Ge96–F90": 3.88, "Ge96–Cl98": 2.12, "F90–Si75": 1.57}}, {"state": "the saddle", "is": "a saddle", "energy_eV": 1.49, "lengths_Å": {"Cl98–Si75": 2.18, "Ge96–F90": 1.95, "Ge96–Cl98": 2.43, "F90–Si75": 1.95}, "angles_deg": {"Ge96–Cl98–Si75": 93, "F90–Si75–Cl98": 76, "Cl98–Ge96–F90": 70, "Si75–F90–Ge96": 118}, "imaginary_wavenumber_per_cm": 83, "bonded_neighbours_Å": {"Si75": "O89 1.61, O73 1.62, O80 1.65, F90 1.95, Cl98 2.18", "F90": "Si75 1.95, Ge96 1.95", "Ge96": "F90 1.95, Cl100 2.10, Cl97 2.12, Cl99 2.16, Cl98 2.43", "Cl98": "Si75 2.18, Ge96 2.43"}, "bader_charges_e": {"Si75": 3.31, "F90": -0.81, "Ge96": 2.06, "Cl98": -0.63}, "gap_eV": {"r²SCAN+rVV10": 4.14, "HSE06-D3(BJ)": 5.18}, "dipole_e_Å": -0.78}, {"state": "the path's end", "is": "a minimum", "energy_eV": 0.49, "lengths_Å": {"Cl98–Si75": 2.02, "Ge96–F90": 1.72, "Ge96–Cl98": 3.69, "F90–Si75": 2.76}, "bonded_neighbours_Å": {"Si75": "O73 1.62, O80 1.62, O89 1.62, Cl98 2.02", "F90": "Ge96 1.72", "Ge96": "F90 1.72, Cl100 2.09, Cl99 2.10, Cl97 2.11", "Cl98": "Si75 2.02"}, "bader_charges_e": {"Si75": 3.3, "F90": -0.73, "Ge96": 2.16, "Cl98": -0.78}, "gap_eV": {"r²SCAN+rVV10": 5.03, "HSE06-D3(BJ)": 6.15}, "dipole_e_Å": -0.87}, {"state": "the surface after the step", "is": "a minimum", "lengths_Å": {"Cl98–Si75": 2.01}, "bonded_neighbours_Å": {"Si75": "O89 1.61, O80 1.62, O73 1.62, Cl98 2.01", "Cl98": "Si75 2.01"}, "bader_charges_e": {"Si75": 3.3, "Cl98": -0.77}, "gap_eV": {"r²SCAN+rVV10": 6.57, "HSE06-D3(BJ)": 7.49}, "band_edges_from_the_vacuum_eV": {"r²SCAN+rVV10": {"highest_filled": -8.93, "lowest_empty": -2.36}, "HSE06-D3(BJ)": {"highest_filled": -9.68, "lowest_empty": -2.19}}, "dipole_e_Å": -0.96}, {"state": "the leaving gas", "is": "a molecule of GeCl₃F", "lengths_Å": {"Ge96–F90": 1.71}, "bonded_neighbours_Å": {"F90": "Ge96 1.71", "Ge96": "F90 1.71, Cl99 2.10, Cl100 2.10, Cl97 2.10"}, "bader_charges_e": {"F90": -0.69, "Ge96": 2.17}, "homo_lumo_gap_eV": {"r²SCAN+rVV10": 5.62, "HSE06-D3(BJ)": 6.67}}]}, "structures": {"about": "Positions in Å of the reacting groups and the atoms that hold them, with the vacuum along +z. The minima and saddles are r²SCAN+rVV10's. The slab is periodic in its plane, so two bonded atoms may be printed a cell apart.", "the path's start": "O73 2.70 8.67 15.07; Si75 1.74 7.45 15.52; O80 0.30 8.03 15.96; O89 1.55 6.38 14.32; F90 2.39 6.72 16.74; Ge96 1.46 2.98 17.24; Cl97 1.77 2.43 15.21; Cl98 -0.06 4.45 17.32; Cl99 0.88 1.29 18.35; Cl100 3.28 3.75 18.00", "the saddle": "O73 2.78 8.64 15.19; Si75 1.86 7.34 15.48; O80 0.45 8.05 15.96; O89 1.33 6.41 14.28; F90 3.52 6.32 15.32; Ge96 3.84 4.90 16.62; Cl97 3.48 3.50 15.07; Cl98 2.01 6.30 17.39; Cl99 3.53 3.69 18.38; Cl100 5.79 5.65 16.92", "the path's end": "O73 2.70 8.62 15.16; Si75 1.63 7.48 15.58; O80 0.22 8.18 15.93; O89 1.40 6.43 14.37; F90 4.08 6.30 15.07; Ge96 4.99 4.94 15.62; Cl97 4.08 3.46 14.42; Cl98 2.12 6.54 17.30; Cl99 4.76 4.50 17.65; Cl100 6.95 5.56 15.23"}, "notes_on_the_results": {"doubts": ["This is one patch of 1.5 nm² of one glass, whose sites differ from each other and from other patches'. It has strained small rings, and hollows about 5 Å deep. Its highest filled level lies at its back."]}, "run_times": ["search for a molecule's low forms with the learned potential OrbMol-v2, 2 runs (5 atoms): 9 to 12 s each on 8 vCPUs (AMD EPYC).", "search for the step's paths with the learned potential PET-MAD and D3(BJ) (100 atoms): 2,967 s on 16 vCPUs (AMD EPYC).", "r²SCAN+rVV10 relaxation, with the learned potential PET-MAD choosing the steps, 8 runs (95 to 100 atoms): 41 to 144 s each on 16 vCPUs (AMD EPYC, Intel Xeon).", "r²SCAN+rVV10 single point, with a search for lower electronic states, 11 runs (95 to 100 atoms): 45 to 116 s each on 16 vCPUs (AMD EPYC, Intel Xeon).", "r²SCAN+rVV10 relaxation of a molecule in the DFT code, with the learned potential PET-MAD choosing the steps, 3 runs (5 atoms): 16 to 40 s each on 8 vCPUs (AMD EPYC, Intel Xeon).", "r²SCAN+rVV10 single point of a molecule in the DFT code, with a search for lower electronic states, 5 runs (5 atoms): 28 to 42 s each on 8 vCPUs (AMD EPYC, Intel Xeon).", "r²SCAN+rVV10 search for saddles and their ends in the DFT code, with the learned potential PET-MAD choosing the steps (100 atoms): 514 s on 16 vCPUs (AMD EPYC).", "rev-vdW-DF2 single point of a molecule in the DFT code, with a search for lower electronic states, 4 runs (5 atoms): 21 to 37 s each on 8 vCPUs (AMD EPYC).", "RPBE single point of a molecule in the DFT code, with a search for lower electronic states, 4 runs (5 atoms): 11 to 23 s each on 8 vCPUs (AMD EPYC, Intel Xeon).", "HSE06-D3(BJ) single point of a molecule in the DFT code, with a search for lower electronic states, 2 runs (5 atoms): 33 to 38 s each on 8 vCPUs (AMD EPYC, Intel Xeon).", "ωB97M-V single point of a molecule in the DFT code, with a search for lower electronic states, 2 runs (5 atoms): 96 to 128 s each on 8 vCPUs (AMD EPYC).", "rev-vdW-DF2 single point, with a search for lower electronic states, 3 runs (95 atoms): 32 to 65 s each on 16 vCPUs (AMD EPYC).", "RPBE single point, with a search for lower electronic states, 3 runs (95 atoms): 28 to 64 s each on 16 vCPUs (AMD EPYC, Intel Xeon).", "HSE06-D3(BJ) single point, with a search for lower electronic states, 2 runs (95 atoms): 13 s each on one H200.", "ωB97M-V single point, with a search for lower electronic states, 2 runs (95 atoms): 22 to 24 s each on one H200.", "rev-vdW-DF2 single points on 4 structures in the DFT code, with a search for lower electronic states (100 atoms): 344 s on 16 vCPUs (Intel Xeon).", "RPBE single points on 4 structures in the DFT code, with a search for lower electronic states (100 atoms): 162 s on 16 vCPUs (Intel Xeon).", "HSE06-D3(BJ) single points on 4 structures in the DFT code, with a search for lower electronic states (100 atoms): 53 s on one H100.", "ωB97M-V single points on 4 structures in the DFT code, with a search for lower electronic states (100 atoms): 133 s on one H100.", "r²SCAN+rVV10 force constants by finite differences in the DFT code, 5 runs (95 to 100 atoms): 213 to 992 s each on 16 vCPUs (AMD EPYC, Intel Xeon).", "r²SCAN+rVV10 force constants by finite differences in the DFT code, 2 runs (5 atoms): 102 to 112 s each on 8 vCPUs (AMD EPYC).", "search for bound states with the learned potential PET-MAD and D3(BJ) (100 atoms): 168 s on 16 vCPUs (Intel Xeon).", "search for low forms with the learned potential PET-MAD and D3(BJ) (95 atoms): 920 s on 16 vCPUs (Intel Xeon).", "HSE06-D3(BJ) single point, with a search for lower electronic states (95 atoms): 477 s on 16 vCPUs (Intel Xeon).", "ωB97M-V single point, with a search for lower electronic states (95 atoms): 462 s on 16 vCPUs (AMD EPYC).", "r²SCAN+rVV10 relaxation of a molecule in the DFT code, with the learned potential OrbMol-v2 choosing the steps, 2 runs (5 atoms): 15 to 29 s each on 16 vCPUs (AMD EPYC).", "HSE06-D3(BJ) single point of a molecule in the DFT code, with a search for lower electronic states, 2 runs (5 atoms): 8 to 9 s each on one H200.", "ωB97M-V single point of a molecule in the DFT code, with a search for lower electronic states, 2 runs (5 atoms): 12 to 21 s each on one H200.", "single points of a molecule or a capped cluster in HSE06-D3(BJ), ωB97M-V, r²SCAN+rVV10, in a triple-zeta basis, in the DFT code, 7 runs (5 to 13 atoms): 5 to 53 s each on 8 vCPUs (AMD EPYC 9755, Intel Xeon).", "CCSD(T) of a molecule or a capped cluster in a triple-zeta basis, with MP2 in a quadruple-zeta one, in the DFT code, 2 runs (8 atoms): 15 to 81 s each on 8 vCPUs (AMD EPYC, Intel Xeon).", "CCSD(T) of a molecule or a capped cluster in a triple-zeta basis, with MP2 in a quadruple-zeta one, in the DFT code, 2 runs (5 atoms): 17 to 33 s each on 16 vCPUs (AMD EPYC, Intel Xeon).", "CCSD(T) of a molecule or a capped cluster in a triple-zeta basis, with MP2 in a quadruple-zeta one, in the DFT code, 3 runs (13 atoms): 31 to 43 s each on 32 vCPUs (AMD EPYC, Intel Xeon)."]}